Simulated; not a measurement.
{"formula": "BaMg3TiN4", "space_group": "Cm", "property": "point defect", "of": {"defect": "Ba vacancy"}, "method": {"name": "DD-RSH-CAM supercell at one k-point, with the atoms held where r²SCAN left them after a search in PBEsol, and corrected for its size", "program": "VASP 6.6.1, with our DFT code for the band gap and the permittivities, and pydefect 0.10.1 for the correction"}, "notes": ["Charges from +4 to −2 were calculated, in a supercell of 72 atoms whose images lie 11.0 Å apart. There, at one mean-value k-point, away from Γ, VASP relaxed 36 defect structures with PBEsol, and then, with r²SCAN, the best at each charge that the defect held. A relaxation stops, often at its first step in the second functional, once it is predicted to gain under 4 meV more in the first or 8 meV in the second, and that gain is counted. One that runs out of steps may have up to 50 meV left. The size correction (after Kumagai and Oba) uses a static permittivity of 14.8 to 17.2 by axis.", "At a charge of 0 or above, the vacancy's holes can bond the anions around it in many ways. So further starting structures brought those anions together, or moved one towards the empty site. The most promising new structures, if any, were also relaxed in r²SCAN, and count where it finds them clearly lower. A still lower one isn't ruled out.", "Only the nearest neighbours are listed, so longer bonds may be left out.", "The remaining notes are on the crystal's structure and ground state.", "The gap in r²SCAN is typically 20 to 30% too narrow, by our tests."], "caution": "Some of these results are doubtful; see the notes after them.", "values": {"host_band_gap_eV": 3.79, "stable_charges": null, "transition_levels": [{"charges": "+2/+1", "above_valence_band_eV": null, "below_conduction_band_eV": null}, {"charges": "+1/-1", "above_valence_band_eV": null, "below_conduction_band_eV": null}, {"charges": "-1/-2", "above_valence_band_eV": 1.41, "below_conduction_band_eV": 2.39}]}, "structure": {"cell": {"a": 11.807, "b": 3.516, "c": 8.434, "beta": 134.28}, "sites": [["Ba", "2a", 0, 0, 0], ["Mg", "2a", 0.1848, 0, 0.5553], ["Mg", "2a", 0.3748, 0, 0.1948], ["Mg", "2a", 0.651, 0, 0.8303], ["Ti", "2a", 0.8204, 0, 0.4572], ["N", "2a", 0.2541, 0, 0.8546], ["N", "2a", 0.4044, 0, 0.6183], ["N", "2a", 0.62, 0, 0.3696], ["N", "2a", 0.7781, 0, 0.1967]], "relaxed_in": "r²SCAN", "starting_structure": "a calculated one, made by putting other elements into a structure from the Materials Project or the Crystallography Open Database and relaxing it with the learned potential PET-OMat"}, "ground_state": {"method": "r²SCAN", "program": "our DFT code", "energy_above_hull_meV_per_atom": 0, "magnetic_order": "none"}, "notes_on_the_results": {"notes": ["VASP then ran DD-RSH-CAM on five of the defect's structures and on the perfect cell, with the atoms held. Those are the states that were stable in r²SCAN or might become so, and the hybrid hasn't tested any other charge. The valence-band top is the perfect cell's highest level, moved by r²SCAN's step from its k-point to the true top, and the gap of 3.8 eV is DD-RSH-CAM's by our DFT code. DD-RSH-CAM's share of exact exchange falls from 100% at short range to 17% at long range, which is the inverse of the crystal's electronic permittivity, and is half way between at 0.4 Å. Where a band edge is made of d levels whose shell isn't full, DD-RSH-CAM's gap can be far too wide: by 1 to 3 eV in the monoxides from MnO to NiO (Liu et al., 2020, J. Phys.: Condens. Matter 32, 015502). In our tests it is 0.7 eV too wide in TiO₂, whose shell is empty, and in LiCoO₂, whose cobalt has no moment, it is 6.5 eV where HSE06 gives 4.2.", "As the Fermi level rises through the gap, the defect's charge seems to go from +2 to +1, then −1, then −2. (+2/+1) isn't settled, and came out 0.52 eV above the valence-band top and 3.28 eV below the conduction-band bottom. (+1/−1) isn't settled: at a charge of 0, a further hole may well be held like the one before it, but this method can't show by how much. Whatever that state's energy, the charges +1 and −1 cross 0.81 eV above the valence-band top and 2.98 eV below the conduction-band bottom, so the acceptor level is at least that deep. The charge of +1 may not be stable at all, since the state at a charge of 0 may lie lower. (−1/−2) lies 1.41 eV above the valence-band top and 2.39 eV below the conduction-band bottom.", "Counting from the valence-band top, the study from r²SCAN's energies, in HSE06's gap of 3.3 eV, has (+2/+1) at 0.11 eV; (+1/−1) unsettled at 0.26 eV; (−1/−2) at 0.91 eV. That puts (+2/+1) 3.22 eV and (−1/−2) 2.42 eV below HSE06's conduction-band bottom. That study's energy at a charge of −1 isn't plain r²SCAN's, whose self-interaction tends to spread a carrier. The trapped hole's energy is taken from its orbital, as calculated in the same structure without that carrier. Not all of that study's levels are settled.", "At a charge of −2, its 8 nearest N (at first 2.84 to 3.11 Å away) move about 0.1 Å outwards, its 7 nearest Mg (at first 3.29 to 3.45 Å away) move about 0.05 Å inwards, and its 3 nearest Ti (at first 3.45 Å away) move about 0.05 Å inwards. At a charge of −1, with one unpaired electron and 72% of the atoms' spin on one N, its 8 nearest N (at first 2.84 to 3.11 Å away) move about 0.05 Å outwards, its 7 nearest Mg (at first 3.29 to 3.45 Å away) move about 0.05 Å inwards, and its 3 nearest Ti (at first 3.45 Å away) move about 0.05 Å inwards. At a charge of +1, with one unpaired electron and 76% of the atoms' spin on two N, one N atom nearby moves 2.6 Å, and then has 1 N at 1.32 Å. At a charge of +2, one N atom nearby moves 1.4 Å towards the site, and then has 1 N at 1.28 Å, while one other N atom moves 1.1 Å towards the site.", "At a charge of +2, DD-RSH-CAM leaves a force of 1.5 eV/Å, net of any in the perfect cell, on an atom, so that state might gain up to some tenths of an eV by relaxing. With self-interaction taken out, the study in r²SCAN traps a hole 0.91 eV from the valence-band top, at a charge of −1. Methods can differ by half an eV or more on such a carrier, even on one structure.", "The study in r²SCAN has these doubts, which the hybrid hasn't tested. With the Fermi level at the valence-band top, Mg on Ba's site and a distant vacancy of Mg together cost 1.4 eV less, so there this vacancy may turn into such a pair."], "on_the_method": {"known_error": "This sort of defect wasn't checked systematically, but donors' levels deeper than 0.1 eV were 0.4 eV from measured ones on average, and anion vacancies' 0.2 eV."}}, "run_times": {"this_property": ["Our DFT code, r²SCAN DFPT permittivity and Born charges with their ground state (9 atoms, 144 k-points, further k-points of its own for the field's response): 11 s on 16 vCPUs (AMD EPYC).", "Our DFT code, RPA@r²SCAN dielectric matrix at one q-point with its ground state (9 atoms, 3 k-points, 1,125 empty bands, 150 eV screening cutoff): 12 s on 16 vCPUs (Intel Xeon).", "Our DFT code, DD-RSH-CAM single point (9 atoms, 81 k-points): 29 s on 16 vCPUs (Intel Xeon).", "Our DFT code, DD-RSH-CAM's screened stand-in single point with band energies (9 atoms, 81 k-points, bands at 8 k-points): 90 s on 16 vCPUs (Intel Xeon).", "Our DFT code, r²SCAN single point (9 atoms, 81 k-points): 16 s on 4 vCPUs (Intel Xeon).", "Our DFT code, HSE06 single point with band energies (9 atoms, 81 k-points, bands at 8 k-points): 83 s on 16 vCPUs (AMD EPYC).", "Our DFT code, r²SCAN single point with band energies (9 atoms, 192 k-points, bands at 4 k-points): 18 s on 4 vCPUs (Intel Xeon).", "Our DFT code, r²SCAN DFPT Γ-point phonons, permittivity and Born charges with their ground state (9 atoms, 144 k-points, further k-points of its own for the field's response): 22 s on 16 vCPUs (AMD EPYC).", "pydefect, finite-size charge corrections, 40 runs: 1 to 4 s each on 4 vCPUs (AMD EPYC), summing to 90 s.", "Its runs, timed or not, include those on the perfect crystal, and the semilocal search for the defect's structures."]}}